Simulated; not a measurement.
{"material": "amorphous SiO₂/largely crystalline HfO₂ with an oxide layer of 75% Sn and 25% Mo", "family": "dipole layers between amorphous silica and largely crystalline hafnia", "design": {"dopant": "Sn", "codopant": "Mo", "share": 25}, "added_cations_1e14_per_cm2": {"Mo": 1.81, "Sn": 5.44}, "method": "Learned potentials made this structure. NEP89 quenched the two films, and PET-MAD relaxed them, and then, with every mass set to 25 u, melted the middle of the stack at 5000 K, held it at 3200 K for 4.5 ps, cooled it to 1400 K in 9 ps and then to 100 K, and relaxed it. r²SCAN at 500 eV (PAW, Γ point, dipole correction) then relaxed it for up to 12 steps, towards 0.12 eV/Å. Atoms tagged 0 stayed where the potentials put them, and those tagged 2 moved as one body. The undoped stacks' and crystalline oxides' values were calculated beforehand in the DFT code, with the same PAW files. A threshold shift is the vacuum step of a blank, which is the same stack with a layer of HfO₂, less this stack's.", "check_against_measurements": "This method missed its check: for six elements, differences between mean shifts were 0.32 V off, where 0.25 was allowed and predicting no change gives 0.44. That supports a large change's direction, and not its size. The other quantities are unchecked. No measured shift was compared for Mo. No measured shift was compared for Sn.", "limits": "There is no silicon channel, gate metal or fixed charge, and the layer was put at the interface by hand. The potentials have no explicit long-range electrostatics. PET-MAD's energies favour large dipoles more than r²SCAN's do, so it probably exaggerates differences between layers. The slab's free faces can set its gap. The melt's height is fixed by an assumed volume for each oxide, which the added thickness mostly repeats.", "note": "This is one small glass. Its step scatters from glass to glass by 0.6 to 1.2 V, depending on the layer, so only the mean of many is a prediction. A state's shares are as the DFT code divides it among the atoms, and another division would give other shares.", "zero_of_the_shifts": "The blank only adds HfO₂ to HfO₂, which should shift nothing, yet its vacuum step lies 0.26 ± 0.05 V from that of the stack with no layer, for an unknown cause. So the zero of these shifts is unsure by about that much, and those from the blank were mostly more negative than the measured ones. This layer's mean shift is negative from the blank and positive from the stack with no layer, so the calculation doesn't show which way it moves a threshold.", "threshold_shift_of_all_cells_V": {"mean": -0.128, "standard_error": 0.074, "cells": 120, "mean_from_the_stack_with_no_layer": 0.146}, "r2SCAN": {"vacuum_step_hafnia_less_silica_eV": -1.706, "slab_gap_eV": 2.457, "highest_filled_state_shares": {"O": 0.96, "Si": 0.0, "Hf": 0.04, "Sn": 0.01, "Mo": 0.0}, "lowest_empty_state_shares": {"O": 0.46, "Si": 0.0, "Hf": 0.02, "Sn": 0.19, "Mo": 0.34}, "threshold_shift_V": 0.029, "largest_force_left_eV_per_angstrom": 0.103, "dopants": {"Mo": {"effective_coordination_number": 4.31, "oxygen_bond_angstrom": 1.828, "share_of_its_oxygens_on_Si": 0.0, "share_of_its_oxygens_on_Hf": 0.44}, "Sn": {"effective_coordination_number": 4.75, "oxygen_bond_angstrom": 2.011, "share_of_its_oxygens_on_Si": 0.22, "share_of_its_oxygens_on_Hf": 0.56}}, "Si_O_Si_bridges": 45, "oxygens_on_one_Si": 6, "O_O_bonds": 0}, "structure_from_the_learned_potentials": {"cell_angstrom": [10.5, 10.5, 30.0], "elements": "O O O O Si O O Si Si Si O O Si O O O O Si Si O O O O O Si Si O Si O O O O O Si Si Si O Si Si Si Si O O O O O O Si O O O O O O O O O O Si Si Si O O Si O O Si O O O Si O O O Hf O O Hf O O O Hf O O Hf O Hf Hf O O O O Hf Hf Hf O O O Hf Hf O O O O O O O Hf Hf Hf Hf O O Hf Hf O O O O Hf O O Hf Hf O Hf O Hf O O O Hf O O O O O O Hf O O O O O O O O O O O O O Sn O O Mo Sn O Sn O O Sn O Sn Sn Mo O O O O", "tags": "01001011111001110110111010011010100000000111001001101010000100000110111021211212122221222112111221122222221111111222111112112112121212122222121111111111111111111111111111", "positions_angstrom": [[6.782, 2.084, 7.588], [9.456, 8.262, 10.989], [2.41, 1.189, 8.386], [6.141, 0.869, 5.349], [9.208, 8.733, 12.547], [6.708, 7.78, 6.617], [5.274, 7.49, 12.279], [10.394, 2.038, 11.005], [10.177, 4.977, 9.898], [6.411, 8.532, 11.824], [2.6, 3.781, 12.208], [4.824, 8.987, 5.47], [7.979, 6.825, 7.035], [4.848, 2.106, 12.105], [4.704, 6.123, 10.013], [0.831, 5.45, 10.968], [10.348, 5.186, 8.271], [2.346, 0.449, 9.82], [8.46, 7.404, 9.982], [9.706, 1.882, 7.991], [1.342, 1.335, 10.709], [6.027, 7.13, 17.52], [8.829, 5.838, 10.278], [5.014, 4.557, 7.786], [5.133, 0.806, 11.145], [10.426, 5.354, 6.655], [1.465, 5.712, 6.203], [1.827, 5.246, 12.241], [2.029, 9.392, 9.476], [2.702, 5.34, 8.481], [10.072, 3.403, 10.196], [10.083, 3.88, 6.099], [10.305, 2.335, 12.574], [9.359, 0.531, 8.825], [7.016, 2.098, 5.976], [4.957, 0.007, 6.077], [5.346, 5.989, 5.527], [6.513, 0.741, 8.446], [1.21, 9.049, 8.109], [5.143, 7.518, 6.137], [9.977, 2.309, 6.445], [6.978, 7.968, 10.398], [0.247, 7.144, 16.06], [1.185, 5.469, 13.713], [9.336, 6.486, 6.16], [7.905, 10.429, 8.464], [3.718, 0.332, 10.611], [2.366, 6.455, 7.354], [0.948, 1.643, 6.11], [8.597, 8.787, 15.883], [6.08, 1.216, 9.915], [7.331, 5.355, 7.224], [9.948, 7.87, 13.705], [8.602, 1.874, 5.636], [4.043, 3.587, 10.054], [1.222, 7.476, 7.899], [6.362, 3.542, 5.576], [3.753, 7.246, 7.0], [2.174, 0.802, 6.79], [4.528, 6.228, 11.639], [5.979, 4.816, 6.505], [10.334, 9.829, 8.384], [5.356, 10.391, 7.675], [4.13, 4.898, 9.102], [1.809, 9.721, 6.762], [2.973, 6.392, 12.04], [4.125, 3.51, 11.694], [3.577, 0.885, 5.969], [9.349, 0.954, 10.372], [5.026, 4.772, 12.21], [10.052, 8.361, 15.268], [8.545, 7.534, 8.355], [7.594, 5.51, 22.825], [2.248, 3.149, 16.953], [2.342, 6.629, 23.121], [3.916, 4.374, 18.694], [6.891, 2.198, 18.855], [9.344, 1.377, 23.122], [4.124, 9.675, 19.012], [7.592, 8.036, 22.632], [9.305, 1.694, 20.85], [4.092, 4.045, 24.221], [4.084, 2.789, 22.638], [5.842, 8.002, 24.584], [2.342, 1.38, 23.123], [0.482, 9.732, 15.269], [5.844, 6.628, 23.116], [4.092, 9.294, 24.219], [2.345, 5.195, 24.651], [0.863, 1.805, 18.939], [4.488, 10.179, 14.793], [0.589, 8.035, 22.635], [7.708, 8.303, 20.557], [2.415, 0.319, 19.267], [4.035, 3.024, 20.494], [5.846, 5.194, 24.645], [0.59, 2.786, 22.64], [5.927, 9.444, 20.727], [5.756, 0.406, 19.303], [5.843, 1.378, 23.121], [9.343, 2.75, 24.593], [2.34, 8.002, 24.591], [5.842, 10.442, 24.648], [2.344, 10.444, 24.649], [4.092, 0.263, 22.829], [7.592, 2.786, 22.637], [5.836, 1.666, 21.008], [9.408, 5.644, 19.195], [7.412, 3.253, 20.558], [0.611, 3.072, 20.545], [4.152, 8.284, 20.527], [4.069, 1.655, 19.011], [5.997, 6.916, 20.742], [0.592, 9.291, 24.22], [7.593, 9.29, 24.218], [9.343, 10.44, 24.649], [3.938, 6.885, 19.133], [2.333, 1.605, 20.976], [5.645, 4.246, 20.639], [0.185, 2.883, 17.241], [9.316, 6.84, 20.988], [7.593, 0.261, 22.831], [2.264, 5.713, 19.249], [5.634, 5.706, 18.898], [9.342, 7.999, 24.587], [0.615, 8.289, 20.526], [0.604, 9.751, 18.944], [7.594, 4.044, 24.218], [0.087, 2.21, 15.437], [9.342, 5.193, 24.647], [4.412, 2.37, 15.971], [0.593, 4.042, 24.224], [9.127, 1.668, 17.77], [5.842, 2.753, 24.589], [6.114, 10.24, 17.171], [0.593, 0.259, 22.83], [0.595, 5.508, 22.831], [2.341, 2.753, 24.594], [9.345, 6.627, 23.118], [4.084, 8.038, 22.635], [9.337, 4.18, 20.664], [4.092, 5.512, 22.83], [9.404, 9.437, 20.838], [7.624, 8.52, 12.871], [5.761, 4.333, 17.114], [7.512, 4.784, 19.062], [2.358, 9.405, 20.736], [9.602, 10.265, 12.801], [7.711, 9.883, 18.984], [5.827, 10.047, 11.878], [8.335, 7.419, 18.765], [2.288, 6.896, 21.016], [0.11, 0.968, 13.971], [2.337, 4.192, 20.706], [2.704, 8.128, 15.014], [3.808, 3.96, 16.664], [7.342, 8.538, 17.352], [2.508, 5.713, 17.141], [1.895, 6.275, 15.356], [2.577, 0.008, 16.857], [2.128, 0.549, 13.94], [5.708, 0.937, 15.68], [0.603, 6.905, 19.051], [9.495, 0.402, 19.305], [7.505, 3.216, 17.22], [2.69, 9.916, 15.226], [0.59, 4.373, 18.849], [3.622, 4.879, 15.168], [9.179, 4.304, 17.162], [7.258, 2.084, 15.556]]}, "structure_after_r2SCAN": {"cell_angstrom": [10.5, 10.5, 30.0], "elements": "O O O O Si O O Si Si Si O O Si O O O O Si Si O O O O O Si Si O Si O O O O O Si Si Si O Si Si Si Si O O O O O O Si O O O O O O O O O O Si Si Si O O Si O O Si O O O Si O O O Hf O O Hf O O O Hf O O Hf O Hf Hf O O O O Hf Hf Hf O O O Hf Hf O O O O O O O Hf Hf Hf Hf O O Hf Hf O O O O Hf O O Hf Hf O Hf O Hf O O O Hf O O O O O O Hf O O O O O O O O O O O O O Sn O O Mo Sn O Sn O O Sn O Sn Sn Mo O O O O", "tags": "01001011111001110110111010011010100000000111001001101010000100000110111021211212122221222112111221122222221111111222111112112112121212122222121111111111111111111111111111", "positions_angstrom": [[6.782, 2.084, 7.588], [9.453, 8.218, 10.94], [2.41, 1.189, 8.386], [6.141, 0.869, 5.349], [9.217, 8.634, 12.506], [6.708, 7.78, 6.617], [5.248, 7.48, 12.278], [10.411, 2.013, 10.987], [10.162, 4.952, 9.884], [6.413, 8.492, 11.816], [2.615, 3.723, 12.143], [4.824, 8.987, 5.47], [7.979, 6.825, 7.035], [4.872, 2.081, 12.097], [4.692, 6.124, 10.014], [0.831, 5.426, 10.934], [10.348, 5.186, 8.271], [2.37, 0.431, 9.81], [8.445, 7.361, 9.965], [9.706, 1.882, 7.991], [1.352, 1.295, 10.699], [6.154, 6.894, 17.342], [8.806, 5.795, 10.264], [5.014, 4.557, 7.786], [5.155, 0.78, 11.141], [10.426, 5.354, 6.655], [1.465, 5.712, 6.203], [1.826, 5.174, 12.19], [2.043, 9.379, 9.467], [2.702, 5.34, 8.481], [10.073, 3.382, 10.202], [10.083, 3.88, 6.099], [10.352, 2.254, 12.562], [9.359, 0.531, 8.825], [7.016, 2.098, 5.976], [4.957, 0.007, 6.077], [5.346, 5.989, 5.527], [6.513, 0.741, 8.446], [1.21, 9.049, 8.109], [5.143, 7.518, 6.137], [9.977, 2.309, 6.445], [6.964, 7.914, 10.394], [0.414, 6.998, 15.937], [1.197, 5.33, 13.67], [9.336, 6.486, 6.16], [7.905, 10.429, 8.464], [3.741, 0.305, 10.604], [2.366, 6.455, 7.354], [0.948, 1.643, 6.11], [8.775, 8.64, 15.786], [6.089, 1.216, 9.914], [7.331, 5.355, 7.224], [10.007, 7.724, 13.586], [8.602, 1.874, 5.636], [4.073, 3.571, 10.03], [1.222, 7.476, 7.899], [6.362, 3.542, 5.576], [3.753, 7.246, 7.0], [2.174, 0.802, 6.79], [4.521, 6.207, 11.637], [5.979, 4.816, 6.505], [10.334, 9.829, 8.384], [5.356, 10.391, 7.675], [4.13, 4.898, 9.102], [1.809, 9.721, 6.762], [2.962, 6.339, 12.037], [4.154, 3.48, 11.666], [3.577, 0.885, 5.969], [9.351, 0.938, 10.372], [5.037, 4.752, 12.188], [10.208, 8.2, 15.14], [8.545, 7.534, 8.355], [7.733, 5.204, 22.626], [2.4, 2.914, 16.78], [2.481, 6.323, 22.923], [4.063, 4.103, 18.503], [6.982, 1.944, 18.641], [9.483, 1.072, 22.924], [4.26, 9.397, 18.818], [7.73, 7.73, 22.434], [9.441, 1.393, 20.663], [4.231, 3.74, 24.023], [4.223, 2.483, 22.44], [5.981, 7.696, 24.386], [2.48, 1.074, 22.924], [0.656, 9.55, 15.091], [5.983, 6.322, 22.918], [4.23, 8.989, 24.021], [2.484, 4.889, 24.453], [1.023, 1.54, 18.753], [4.64, 10.006, 14.578], [0.728, 7.73, 22.437], [7.841, 8.022, 20.369], [2.554, 0.043, 19.071], [4.18, 2.742, 20.306], [5.984, 4.888, 24.447], [0.729, 2.48, 22.442], [6.074, 9.167, 20.521], [5.885, 0.134, 19.094], [5.982, 1.072, 22.923], [9.482, 2.444, 24.395], [2.479, 7.696, 24.392], [5.981, 10.136, 24.45], [2.482, 10.138, 24.451], [4.231, -0.043, 22.631], [7.731, 2.48, 22.439], [5.98, 1.377, 20.809], [9.55, 5.37, 18.998], [7.548, 2.961, 20.367], [0.756, 2.79, 20.365], [4.295, 8.018, 20.341], [4.201, 1.384, 18.815], [6.151, 6.634, 20.557], [0.731, 8.985, 24.022], [7.732, 8.984, 24.02], [9.482, 10.135, 24.451], [4.09, 6.604, 18.98], [2.478, 1.313, 20.784], [5.787, 3.966, 20.452], [0.334, 2.66, 17.09], [9.446, 6.551, 20.794], [7.732, -0.045, 22.633], [2.407, 5.438, 19.086], [5.772, 5.444, 18.717], [9.48, 7.693, 24.389], [0.751, 8.011, 20.335], [0.739, 9.483, 18.749], [7.733, 3.738, 24.02], [0.235, 1.976, 15.32], [9.48, 4.887, 24.449], [4.594, 2.145, 15.778], [0.732, 3.737, 24.026], [9.271, 1.47, 17.646], [5.98, 2.448, 24.391], [6.229, 9.986, 16.962], [0.732, -0.046, 22.632], [0.733, 5.202, 22.633], [2.48, 2.447, 24.396], [9.483, 6.321, 22.92], [4.223, 7.732, 22.437], [9.472, 3.884, 20.455], [4.23, 5.206, 22.632], [9.538, 9.157, 20.636], [7.636, 8.426, 12.856], [5.903, 4.127, 16.917], [7.649, 4.494, 18.862], [2.494, 9.12, 20.535], [9.584, 10.164, 12.782], [7.846, 9.625, 18.787], [5.873, 10.024, 11.86], [8.466, 7.147, 18.571], [2.416, 6.616, 20.827], [0.272, 0.795, 13.824], [2.486, 3.902, 20.53], [2.867, 7.932, 14.838], [3.953, 3.715, 16.47], [7.473, 8.29, 17.172], [2.667, 5.486, 16.993], [2.049, 6.111, 15.247], [2.737, -0.208, 16.66], [2.268, 0.369, 13.747], [5.901, 0.714, 15.465], [0.742, 6.633, 18.868], [9.631, 0.125, 19.103], [7.647, 3.018, 17.068], [2.854, 9.724, 15.026], [0.745, 4.114, 18.687], [3.734, 4.664, 14.992], [9.331, 4.097, 16.988], [7.426, 1.897, 15.407]]}, "run_times": ["melt and quench of 2 cells with the learned potential PET-MAD, 64 runs (170 atoms): 3,435 to 5,877 s each on 4 vCPUs (AMD EPYC, Intel Xeon).", "r²SCAN relaxation, 128 runs (170 atoms): 149 to 1,060 s each on 16 vCPUs (AMD EPYC, Intel Xeon).", "HSE06 single point, 3 runs (170 atoms): 478 to 799 s each on 16 vCPUs (AMD EPYC, Intel Xeon)."]}